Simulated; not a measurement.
{"formula": "Y3Ag3TeS8", "space_group": "R-3m", "property": "relaxed structure and formation energy", "method": {"name": "r²SCAN", "program": "dft", "known_error": "On compounds other than oxides and halides in our tests, it missed measured formation enthalpies by 0.06 eV per atom and volumes by 1.6% on average. Its competing phases and elements may have used any of our builds. Put on one zero, their energies agreed within 0.13 meV per atom in nine of ten, but about one magnetic run in fifty ended in another state."}, "notes": ["A learned potential took the relaxation's first steps, and DFT finished it. No distortion of lower symmetry was looked for, except any that an order of spins or orbitals brings, so the crystal may be unstable against one.", "The values with spin–orbit coupling rest on a further run, with no atom moved. All the others leave it out.", "The hull is built from a list of measured and predicted phases of these elements, in the same method. Most of those were relaxed by a learned potential and then loosely by DFT, which in a few left the potential's cell as it was.", "In our tests the cohesive energies of 22 transition metals missed by 0.4 eV per atom on average, and a compound carries its elements' errors in proportion.", "A label such as S1 counts that element's sites, in the structure's order.", "The formation energy is relative to fcc Ag, hcp Y (ferromagnetic in r²SCAN, unlike the real metal; the moments lower that metal by about 40 meV per Y atom), trigonal Te and orthorhombic S₈.", "Our list of phases has no other structure of this formula, so none was compared.", "r²SCAN puts Cu's and Ag's filled d levels too high, so such a compound's gap is typically 0.6 to 1.1 eV too narrow, and can close."], "structure": {"cell": {"a": 7.95, "c": 18.737}, "sites": [["Ag", "9d", 0.5, 0, 0.5], ["Y", "9e", 0.5, 0, 0], ["Te", "3a", 0, 0, 0], ["S", "6c", 0, 0, 0.2542], ["S", "18h", 0.1614, 0.8386, 0.0786]], "relaxed_in": "r²SCAN", "before_relaxation": {"source": "a calculated one from the Alexandria database", "space_group": "R-3m", "cell": {"a": 7.98, "c": 18.843}, "sites": [["Ag", "9d", 0.5, 0, 0.5], ["Y", "9e", 0.5, 0, 0], ["Te", "3a", 0, 0, 0], ["S", "6c", 0, 0, 0.2545], ["S", "18h", 0.1612, 0.8388, 0.0784]]}}, "values": {"formation_energy_eV_per_atom": -1.205, "energy_above_hull_meV_per_atom": 51, "cohesive_energy_eV_per_atom": 4.33, "band_gap_eV": 1.65, "gap_is_direct": false, "least_direct_gap_eV": 1.67, "density_g_per_cm3": 4.73, "volume_Å3_per_atom": 22.79, "magnetic_order": "none", "formation_energy_with_spin_orbit_eV_per_atom": -1.201, "band_gap_with_spin_orbit_eV": 1.6, "least_direct_gap_with_spin_orbit_eV": 1.6, "dimensions_of_bonding": 3, "is_polar": false, "nearest_neighbours_Å": {"Te–S": 2.67, "Y–S": 2.73, "Ag–S": 2.8}, "neighbours": {"Ag": "6 S (4 at 2.80 and 2 at 2.82 Å) [AgS₆ octahedron, angles 87 to 93°]", "Y": "6 S (2 at 2.73 and 4 at 2.76 Å) [YS₆ octahedron, angles 84 to 96°]", "Te": "6 S at 2.67 Å [TeS₆ octahedron]", "S1": "3 Y at 2.73 Å and 3 Ag at 2.82 Å", "S2": "1 Te at 2.67 Å, 2 Y at 2.76 Å and 2 Ag at 2.80 Å"}, "shortest_distances_of_other_pairs_Å": {"Ag–Y": 3.88, "Ag–Ag": 3.97, "Y–Y": 3.97}, "lowest_mixture_of_other_formulas": [{"formula": "Ag2TeS3", "space_group": "Cc", "share_of_atoms": 0.4, "formation_energy_eV_per_atom": -0.09, "structure_is_from": "the Materials Project"}, {"formula": "Y2S3", "space_group": "Ia-3", "share_of_atoms": 0.333, "formation_energy_eV_per_atom": -2.408, "structure_is_by_analogy": true}, {"formula": "YAgS2", "space_group": "Pnma", "share_of_atoms": 0.267, "formation_energy_eV_per_atom": -1.566, "structure_is_by_analogy": true}], "energy_above_that_mixture_meV_per_atom": 51}, "notes_on_the_results": {"notes": ["Through its 6 S, Ag shares edges with 4 Ag, 4 Y and 2 Te, and corners with 6 Y. Through its 6 S, Y shares edges with 4 Ag, 4 Y and 2 Te, and corners with 6 Ag. Through its 6 S, Te shares edges with 6 Ag and 6 Y.", "The Y₂S₃ in the mixture lies 9 meV per atom below a measured form, which is in space group P2_1/m (COD 4030479).", "No moments survive from a start with parallel spins.", "The band gap is indirect, from the zone-boundary point k = (0.5, 0, 0.5) to the zone-boundary point k = (0, 0, 1.5). The least direct gap lies at the zone-boundary point k = (0.5, 0, 0.5). Here k is in the reciprocal axes of the conventional cell."]}, "run_times": {"relaxation_and_ground_state": ["The learned potential PET-MAD, first guess at the structure, which DFT may not use (15 atoms): 16 s on 4 vCPUs (AMD EPYC).", "r²SCAN single point, 3 runs (15 atoms): from 9 s (3×3×3 k-mesh) to 15 s (3×3×3 k-mesh, spin-polarised) on 4 vCPUs (AMD EPYC), summing to 38 s.", "r²SCAN relaxation (15 atoms, 3×3×3 k-mesh, 4 steps): 14 s on 4 vCPUs (AMD EPYC).", "r²SCAN single point with band energies, 2 runs (15 atoms, 3×3×3 k-mesh): 15 s (bands at 19 k-points) and 18 s (bands at 41 k-points) on 4 vCPUs (AMD EPYC).", "r²SCAN+SOC single point with band energies (15 atoms, 3×3×3 k-mesh, bands at 8 k-points): 12 s on 16 vCPUs (AMD EPYC).", "Together these used 9.9 vCPU-minutes."]}}